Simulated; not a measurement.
{"formula": "Sc3GeSe2", "space_group": "Immm", "property": "plasma frequency and Fermi velocity", "method": {"name": "r²SCAN", "program": "The DFT code and BoltzTraP2 26.3.1", "known_error": "In our tests on 28 metals, its plasma frequencies missed the measured ones by 13% in the median and were mostly too high, most of all in the magnets Fe and FeSn, at 1.7 and 2.6 times the measured."}, "notes": ["BoltzTraP2 interpolated the bands from 711 irreducible k-points. The sums over the Fermi surface are at 300 K, without spin–orbit coupling. The plasma frequency is Drude's, unscreened. All electrons are taken to have one mean free path λ, which isn't calculated. Correlations that make electrons heavier are left out."], "values": {"plasma_frequency_eV": 3.86, "rms_fermi_velocity_1e5_m_per_s": 6.13, "resistivity_times_mean_free_path_1e-16_ohm_m2": 20.6, "lowest_plasma_frequency_eV": 3.55, "highest_plasma_frequency_eV": 4.2, "resistivity_times_mean_free_path_along_best_axis_1e-16_ohm_m2": 18.2, "resistivity_times_mean_free_path_along_worst_axis_1e-16_ohm_m2": 24.0}, "structure": {"cell": {"a": 3.876, "b": 5.466, "c": 11.701}, "sites": [["Sc", "2a", 0, 0, 0], ["Sc", "4i", 0, 0, 0.3427], ["Ge", "2d", 0.5, 0, 0.5], ["Se", "4j", 0.5, 0, 0.169]], "relaxed_in": "r²SCAN", "starting_structure": "a calculated one from the Open Quantum Materials Database"}, "ground_state": {"method": "r²SCAN", "program": "dft", "energy_above_hull_meV_per_atom": 0, "magnetic_order": "none"}, "notes_on_the_results": {"notes": ["The plasma frequency is 4.20 eV along b, 3.82 along c and 3.55 along a, with a root mean square of 3.86.", "The resistivity times λ is 18.2 × 10⁻¹⁶ Ω m² along b, 20.3 along c and 24.0 along a, with a harmonic mean of 20.6."]}, "run_times": {"this_property": ["r²SCAN single point with band energies (6 atoms, 360 k-points, bands at 110 k-points): 12 s on 4 vCPUs (AMD EPYC).", "r²SCAN single point with band energies, 4 runs (6 atoms, 360 k-points): from 7 s (bands at 320 k-points) to 14 s (bands at 711 k-points) on 16 vCPUs (AMD EPYC), summing to 37 s.", "BoltzTraP2, band interpolation and Boltzmann transport, 3 runs (6 atoms, 4 bands): from 4 s (110 irreducible k-points) to 5 s (711 irreducible k-points) on 4 vCPUs (Intel Xeon), summing to 13 s.", "Together these used 12 vCPU-minutes."]}}